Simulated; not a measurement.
{"formula": "Mg4NiBi2", "space_group": "I4/mcm", "property": "electric field gradients and quadrupole couplings", "method": {"name": "r²SCAN", "program": "dft", "known_error": "In our tests on 74 crystals, 83 quadrupole couplings of various elements lay typically 10% from the measured ones, and within 25% four times in five, though small ones can be far off."}, "notes": ["Spin–orbit coupling is left out, which can move the gradients at and beside Bi. In our tests it moved some heavy elements' by next to nothing, and Bi's in Bi₂Se₃ by over half."], "caution": "Some of these results are doubtful; see the notes after them.", "structure": {"cell": {"a": 11.068, "c": 5.075}, "sites": [["Mg", "16k", 0.0846, 0.1928, 0], ["Ni", "4a", 0, 0, 0.25], ["Bi", "8h", 0.1317, 0.6317, 0]], "relaxed_in": "r²SCAN", "starting_structure": "a calculated one from the Alexandria database"}, "values": {"sites": null}, "ground_state": {"method": "r²SCAN", "program": "dft", "energy_above_hull_meV_per_atom": 127, "magnetic_order": "none"}, "notes_on_the_results": {"notes": ["The gradients are for atoms at rest. Vzz is the tensor's principal value of largest size, in 10²¹ V/m², and η its asymmetry. C_Q is the size of eQVzz/h, for ²⁰⁹Bi, which has spin 9/2 and Q = −422 mb (arXiv:2503.19488). None is given as a value, since a gradient at Bi didn't settle.", "The gradient at Bi didn't settle, since its Vzz of about −2.68 changes by 1.12 on a coarser mesh of k-points.", "Vzz at other sites: Mg −0.86, Ni −4.24.", "At another element's site that isn't called unsure, a coarser mesh of k-points may change the gradient by up to a quarter, or by 0.04 × 10²¹ V/m² where it is small."]}, "run_times": {"this_property": ["r²SCAN single point with electric field gradients (14 atoms, 648 k-points, 800 eV cutoff): 28 s on 16 vCPUs (AMD EPYC).", "r²SCAN single point with electric field gradients (14 atoms, 320 k-points, 800 eV cutoff): 2.4 min on 4 vCPUs (Intel Xeon).", "Together these used 17 vCPU-minutes."]}}